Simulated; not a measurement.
{"formula": "Nb2RhAl3", "space_group": "P6_3/mmc", "property": "surface energy and work function", "of": {"face": "(1 0 -1 1)", "terminations": ["2 Al, with Rh at 0.32 Å beneath it as cut", "Nb, with NbAl at 0.66 Å beneath it as cut"]}, "method": {"name": "r²SCAN on a slab", "program": "dft", "known_error": "In our r²SCAN tests, work functions were 0.2 eV too low on average and up to 0.7 (37 faces of 16 crystals), and five elements' mean surface energies within 21% of measurement; compounds' are untested."}, "notes": ["The surface stress is rough: in our test on one face of a metal, it went from 0.8 to 1.9 N/m with the mesh and the thickness.", "The cut breaks 29.6 Nb–Al (2.94 to 2.95 Å), 10.6 Nb–Rh (3.06 Å), 8.5 Al–Al (2.56 to 2.64 Å), 6.3 Nb–Nb (3.21 Å) and 6.3 Rh–Al (2.49 Å) bonds per nm², for the two new faces together.", "The slab's two sides differ, so its energy and stress are their means, and any pair of numbers is in the order of the terminations.", "The slab is bare and stoichiometric. A learned potential (PET-OMat) chose its cut and starting positions, from which r²SCAN relaxed it, with its middle held. A reconstruction may have been missed, and no other thickness was tried."], "structure": {"cell": {"a": 5.203, "c": 7.885}, "sites": [["Nb", "4f", "1/3", "2/3", 0.0724], ["Rh", "2a", 0, 0, 0], ["Al", "6h", 0.8307, 0.6614, 0.25]], "relaxed_in": "r²SCAN", "starting_structure": "a calculated one from the Open Quantum Materials Database", "slab": {"atoms": 36, "thickness_A": 11.7, "surface_cell": {"a": 5.2, "b": 9.45, "gamma": 74.0}}}, "values": {"mean_surface_energy_J_per_m2": 2.39, "work_function_eV": [4.67, 4.0], "mean_tensile_surface_stress_averaged_over_directions_N_per_m": 2.3, "outer_atoms_move_out_from_slab_middle_A": [{"Al": 0.0}, {"Nb": -0.33}]}, "ground_state": {"method": "r²SCAN", "program": "dft", "energy_above_hull_meV_per_atom": 0, "magnetic_order": "none"}, "notes_on_the_results": {"notes": ["Another cut of this face gives 2.39 J/m², as the mean of its two sides.", "Another cut of this face gives 2.38 J/m²."]}, "run_times": {"this_property": ["The learned potential PET-OMat, first guess at the structure, which DFT may not use (12 atoms): 11 s on 4 vCPUs (AMD EPYC).", "The learned potential PET-OMat, screening and relaxations of candidate slabs, 3 runs (at most 112 atoms): from 61 s (1 face) to 4.2 min (12 faces) on 16 vCPUs (AMD EPYC), summing to 6.4 min.", "r²SCAN relaxation in a fixed cell, 6 runs (cell with vacuum): from 12 s (24 atoms, 49 k-points, 6 steps) to 1.9 min (36 atoms, 28 k-points, 7 steps) on 16 vCPUs, summing to 6.6 min.", "r²SCAN single point, 9 runs: from 12 s (24 atoms, 121 k-points, cell with vacuum) to 4.5 min (72 atoms, 36 k-points, cell with vacuum) on 16 vCPUs, summing to 11 min.", "r²SCAN single point, 2 runs (12 atoms): 28 s (1,089 k-points) and 2.7 min (1,122 k-points) on 4 vCPUs (Intel Xeon).", "Together these used 6.5 vCPU-hours.", "These runs were for 6 cuts of its faces together."]}}